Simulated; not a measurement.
{"formula": "LaYO3", "space_group": "Pnma", "property": "infrared spectrum", "method": {"name": "r²SCAN, from the harmonic vibrations at Γ and the Born charges", "program": "dft", "known_error": "In our tests of r²SCAN on 200 measured infrared and Raman lines of 41 crystals, half of the frequencies were within 1.6% and nine in ten within 7%, soft ones worst, but no intensity was compared with a measurement."}, "notes": ["By symmetry, the optical modes are 7Ag + 5B1g + 7B2g + 5B3g, seen in Raman spectra alone; 9B1u + 7B2u + 9B3u, seen in infrared spectra alone; and 8Au, seen in neither.", "The lines are at their harmonic, transverse frequencies. Stability away from Γ wasn't calculated. Only some are described one by one, mostly the strongest. Intensities are areas, averaged over directions and for a mole of the formula as it's written. A relative one has the largest as 100, and is null where symmetry forbids the line. Brackets give the direction of the field that is absorbed. Only the main shares of the kinetic energy are given. A line with no motion named may still stretch bonds.", "The remaining notes are on the crystal's structure and ground state.", "The gap in r²SCAN is typically 20 to 30% too narrow, by our tests."], "caution": "Some of these results are doubtful; see the notes after them.", "values": {"infrared_active_lines": 25, "strongest_line_cm-1": 305, "its_intensity_km_per_mol": 812, "total_intensity_km_per_mol": 4814, "highest_polar_longitudinal_frequency_cm-1": 612, "lines": [{"frequency_cm-1": 64, "symmetry": "B2u (∥ b)", "relative_intensity": 33, "raman_active": false, "kinetic_energy": "O 70%, La 16%", "motion": "stretches La–O"}, {"frequency_cm-1": 132, "symmetry": "B1u (∥ c)", "relative_intensity": 43, "raman_active": false, "kinetic_energy": "O 46%, La 33%, Y 20%", "motion": "stretches La–O"}, {"frequency_cm-1": 149, "symmetry": "B3u (∥ a)", "relative_intensity": 35, "raman_active": false, "kinetic_energy": "O 36%, La 36%, Y 28%", "motion": "stretches La–O"}, {"frequency_cm-1": 201, "symmetry": "B2u (∥ b)", "relative_intensity": 22, "raman_active": false, "kinetic_energy": "Y 73%, O 20%"}, {"frequency_cm-1": 222, "symmetry": "B1u (∥ c)", "relative_intensity": 27, "raman_active": false, "kinetic_energy": "Y 48%, O 39%"}, {"frequency_cm-1": 243, "symmetry": "B3u (∥ a)", "relative_intensity": 63, "raman_active": false, "kinetic_energy": "Y 59%, O 40%"}, {"frequency_cm-1": 305, "symmetry": "B2u (∥ b)", "relative_intensity": 100, "raman_active": false, "kinetic_energy": "O 87%", "motion": "stretches La–O and Y–O"}, {"frequency_cm-1": 329, "symmetry": "B1u (∥ c)", "relative_intensity": 80, "raman_active": false, "kinetic_energy": "O 81%, Y 16%", "motion": "stretches La–O"}, {"frequency_cm-1": 434, "symmetry": "B3u (∥ a)", "relative_intensity": 48, "raman_active": false, "kinetic_energy": "O 95%", "motion": "stretches Y–O"}, {"frequency_cm-1": 608, "symmetry": "B2g", "relative_intensity": null, "raman_active": true, "kinetic_energy": "O 100%", "motion": "stretches Y–O"}], "all_absorbing_lines_cm-1": [64, 76, 89, 132, 141, 149, 177, 201, 204, 222, 222, 243, 251, 254, 277, 305, 307, 329, 343, 408, 425, 434, 438, 484, 486], "their_relative_intensities": [33, 6, 7, 43, 4, 35, 1, 22, 4, 21, 27, 63, 1, 11, 3, 100, 21, 80, 19, 14, 1, 48, 9, 11, 11]}, "structure": {"cell": {"a": 6.089, "b": 8.526, "c": 5.885}, "sites": [["La", "4c", 0.0489, 0.25, 0.4844], ["Y", "4a", 0, 0, 0], ["O", "4c", 0.4405, 0.25, 0.6296], ["O", "8d", 0.1938, 0.569, 0.692]], "relaxed_in": "r²SCAN", "starting_structure": "a calculated one from the Materials Project"}, "ground_state": {"method": "r²SCAN", "program": "dft", "energy_above_hull_meV_per_atom": 16, "magnetic_order": "none"}, "notes_on_the_results": {"notes": ["The second strongest line, at 329 cm⁻¹, is 80% as strong as the strongest, so a small error could make them change places.", "The Born charges, as means over directions and each element's atoms, are 4.08 for La, 3.88 for Y and −2.65 for O."]}, "run_times": {"this_property": ["r²SCAN DFPT Γ-point phonons, permittivity and Born charges with their ground state (20 atoms, 36 k-points, 144-point k-mesh for the field's response in a reduced basis): 4.7 min on 16 vCPUs (AMD EPYC)."]}}